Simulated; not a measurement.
{"formula": "Li3NiCoMnO6", "space_group": "C2", "property": "the optical frequencies, with the atoms that move in each", "method": {"name": "lattice dynamics at Γ, starting from the crystal as relaxed in optB86b-vdW", "program": "VASP 6.6.1", "run_in": "optB86b-vdW", "as_run": ["VASP calculated the vibrations at Γ from displacements in optB86b-vdW, for the relaxed crystal, in its magnetic order."], "in_general": "The harmonic frequencies at the zone centre of the primitive cell are calculated in the ground state's own method and magnetic order, for a metal or an insulator. They leave out the longitudinal shift, anharmonicity and the rest of the zone, so they can't show that a crystal is stable. Against 15 or more crystals' measurements, r²SCAN's and HSE06's highest frequency was typically 2 or 3% off, more if soft. Our DFT code gives the force constants, or VASP the forces on displaced atoms, from which our own scripts take them. The scripts impose the crystal's symmetry and the acoustic sum rule, and find the modes.", "caveats": ["The real crystal has Ni, Co and Mn mixed on one site. This is an ordered model of it."]}, "notes": ["VASP calculated the vibrations at Γ from displacements in optB86b-vdW, for the relaxed crystal, in its magnetic order."], "values": {"lowest_optical_vibration_at_Γ_in_cm⁻¹": 181, "highest_vibration_at_Γ_without_the_longitudinal_shift_in_cm⁻¹": 577}, "structure": {"cell": {"a": 4.962, "b": 8.591, "c": 4.991, "beta": 109.47}, "sites": [["Li", "2a", 0, 0, 0], ["Li", "2a", 0, 0.3291, 0], ["Li", "2a", 0, 0.6703, 0], ["Ni", "2b", 0, 0.1655, 0.5], ["Co", "2b", 0, 0.8324, 0.5], ["Mn", "2b", 0, 0.4989, 0.5], ["O", "4c", 0.2252, 0.6646, 0.7271], ["O", "4c", 0.2482, 0.4908, 0.2764], ["O", "4c", 0.2488, 0.3416, 0.7242]], "relaxed_in": "optB86b-vdW", "starting_structure": "a calculated one from the Materials Project"}, "notes_on_the_results": {"notes": ["Optical vibrations at Γ in cm⁻¹, each with the element that has the largest share of its kinetic energy: 181 (65% Ni), 220 (89% Li), 238 (90% Li), 249 (39% Mn), 264 (68% Ni), 271 (61% Ni), 303 (30% Mn), 310 (41% Mn), 314 (79% Li), 338 (76% Li), 350 (91% Li), 372 (50% Li), 373 (48% Li), 376 (52% O), 378 (77% O), 388 (60% O), 401 (69% Li), 420 (46% Li), 432 (86% O), 434 (84% O), 445 (71% O), 450 (90% O), 453 (88% O), 480 (71% O), 481 (97% O), 483 (64% O), 492 (92% O), 504 (96% O), 516 (75% O), 519 (79% O), 530 (38% O), 538 (99% O), 577 (100% O). In a polar crystal these are the transverse frequencies.", "Each element's frequency in cm⁻¹, if one of its atoms moved in every primitive cell, all in step, with the other atoms held, as a root mean square over sites and directions: Li 348, Ni 247, Co 343, Mn 328 and O 446. The root mean square of all the frequencies at Γ, with the three acoustic ones as zero, is 392 cm⁻¹."]}, "run_times": {"this_calculation": ["VASP, optB86b-vdW forces in one displaced cell for Γ phonons, 54 runs (12 atoms, 448 k-points, spin-polarised): 5.0 to 16 min each on 16 vCPUs, summing to 8.5 h."]}}